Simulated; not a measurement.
{"formula": "MgTiNb", "space_group": "Cmme", "property": "magnetic ground state among collinear orders", "method": {"name": "r²SCAN", "program": "dft", "known_error": "On metals with no moment on V to Ni or in an f shell in our tests, it told rightly whether a magnet has a net moment or is an antiferromagnet in 4 of 7, gave moments to 7 of 18 that have no magnetic order, and made weak magnets' moments several times too large. Its competing phases and elements may have used any of our builds. Put on one zero, their energies agreed within 0.13 meV per atom in nine of ten, but about one magnetic run in fifty ended in another state."}, "notes": ["The moments are spins alone, and a site's is that within a sphere whose radius is about 0.4 of its atom's shortest bond.", "r²SCAN can give a metal moments that are too large, or that the real one lacks, and can choose the wrong order."], "caution": "Some of these results are doubtful; see the notes after them.", "values": {"magnetic_order": "antiferromagnetic", "kind_of_order_is_decided_in_this_method": true, "net_moment_μB_per_formula_unit": 0.0, "site_moments_μB": {"Ti": [0.72, -0.72], "Nb": [0.13, -0.13]}, "list_of_orders": [{"order": "the ground state's order (spins opposed in half of the Ti–Ti pairs at 2.88 Å, none at 4.66 Å, half at 6.96 Å, none at 7.14 Å and half at 7.78 Å)", "energy_meV_per_magnetic_atom": -4.0}, {"order": "spins opposed in none of the Ti–Ti pairs at 2.88 Å, none at 4.66 Å, none at 6.96 Å, none at 7.14 Å and all at 7.78 Å", "energy_meV_per_magnetic_atom": -2.6}, {"order": "spins opposed in half of the Ti–Ti pairs at 2.88 Å, none at 4.66 Å, half at 6.96 Å, all at 7.14 Å and half at 7.78 Å", "energy_meV_per_magnetic_atom": -2.0}, {"order": "parallel spins", "energy_meV_per_magnetic_atom": 0}]}, "structure": {"cell": {"a": 3.36, "b": 4.718, "c": 14.344}, "sites": [["Mg", "4g", 0, 0.25, 0.0919], ["Ti", "4g", 0, 0.25, 0.734], ["Nb", "4g", 0, 0.25, 0.4199]], "relaxed_in": "r²SCAN", "starting_structure": "a calculated one from the Alexandria database"}, "ground_state": {"method": "r²SCAN", "program": "dft", "energy_above_hull_meV_per_atom": 46}, "notes_on_the_results": {"notes": ["By their coarse meshes of k-points, the list's energies can be several meV off.", "Spins are opposed in half of the Ti–Ti pairs at 2.90 Å and in all at 3.36 Å. The spins form (100) layers 1.7 Å apart, two up and two down.", "This is the lowest state found from 14 collinear starts. The list's distances and energies, per Ti, are from rougher runs with fewer k-points, on the structure relaxed from parallel spins. With the two compared states relaxed and with the full k-points, this state lies 11.1 meV per Ti below parallel spins. The list leaves out further states, from +4.2 up.", "In its magnetic order, a distortion shifts atoms by up to 0.02 Å, which is averaged out in the structure that is given."]}}